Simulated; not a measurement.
{"formula": "La4CoIr", "space_group": "Cmmm", "property": "optical response and colour of a metal", "method": {"name": "r²SCAN", "program": "dft", "known_error": "In our tests on 21 metals, its reflectance near 633 nm missed the measured one by 4 percentage points in the median, but by 19 to 28 in copper, TiN and AuAl₂, and in an earlier test by 38 in VN."}, "notes": ["The spectrum is that of independent particles, without local fields or spin–orbit coupling. The free electrons' damping isn't calculated, but taken as 0.1 eV. The transitions between bands are smeared by 0.1 eV, and their lifetimes, which would smooth peaks and dips, are left out.", "A reflectance is a flat surface's at normal incidence, and the colour is that of its mirror reflection in daylight. They and ε are means over polarisations. The film is free-standing and has that mean ε, and the sunlight is AM1.5G. The sphere is far smaller than the wavelength, and a value for a range is a mean over photon energy. The dip is the lowest clear local minimum from 390 to 750 nm, and its place is only rough.", "r²SCAN misplaces the f levels of La, so the transitions from or to them are unreliable.", "The lowest plasmon is taken as the first energy at which ε₁ rises through zero with an ε₂ under 2, or under 5 if that zero is sharp. The strongest peak of energy loss can lie far higher. Over 8 eV ε₁ often grazes zero, so the plasmon can be many eV wide, and another zero could have counted. Its energy hasn't been tested against measurement.", "The remaining notes are on the crystal's structure and ground state.", "r²SCAN puts the magnetic metals Cr, Fe and Co too low in energy beside many of their compounds, so one that has been made can seem unstable, most of all where that element is among its competing phases."], "structure": {"cell": {"a": 9.4, "b": 9.773, "c": 4.206}, "sites": [["La", "4g", 0.316, 0, 0], ["La", "4j", 0, 0.1947, 0.5], ["Co", "2c", 0.5, 0, 0.5], ["Ir", "2a", 0, 0, 0]], "relaxed_in": "r²SCAN", "starting_structure": "a calculated one from the Alexandria database"}, "values": {"unscreened_plasma_energy_of_free_electrons_eV": 2.79, "least_unscreened_plasma_energy_over_polarisations_eV": 2.54, "polarisation_of_plasmon_and_onset": "along c", "lowest_plasmon_eV": 11.2, "interband_onset_eV": null, "reflectance_percent": {"450 nm": 46, "550 nm": 54, "633 nm": 61, "650 nm": 62}, "permittivity_at_633_nm": {"ε1": -7.1, "ε2": 20}, "dip_in_reflectance": {"wavelength_nm": 430, "reflectance_percent": 43}, "interband_ε2": {"0.5 eV": 36, "0.75 eV": 28, "1 eV": 26, "1.25 eV": 33, "1.5 eV": 33, "2 eV": 18, "3 eV": 11, "5 eV": 5.4}, "plasmonic_quality_−ε1/ε2_at_633_nm": 0.36, "colour_CIELAB": {"L*": 79, "a*": 2, "b*": 9, "C*": 10}, "sunlight_absorbed_by_an_opaque_piece_percent": 44, "daylight_through_a_10_nm_film_percent": 30, "width_of_hyperbolic_range_eV": 0.0, "absorption_of_a_small_sphere_in_water_um2_per_um3": {"400 to 700 nm": 19, "700 to 1350 nm": 4.0}, "mean_interband_ε2_from_800_to_2500_nm": 31}, "ground_state": {"method": "r²SCAN", "program": "dft", "energy_above_hull_meV_per_atom": 60, "magnetic_order": "none"}, "notes_on_the_results": {"notes": ["The free electrons' plasma energy is 2.79 eV (2.9 along a, 2.5 along b and 2.9 along c). The plasmon is given for light polarised along c, where the crystal conducts best. That polarisation's ε₁ first rises through zero at 0.37 eV, but with an ε₂ of 63 that is too damped to count as a plasmon. The lowest zero that is sharp, or has little loss, is the plasmon at 11.20 eV.", "Up to 8 eV, the mean ε₂ of the transitions between bands has a local peak of 38 at 1.4 eV. For light polarised along c, the ε₂ of the transitions between bands is already over 1 at 0.3 eV, the lowest energy that is looked at, so no onset is given. A clear window, in which it stays under 1 just above the plasmon, is looked for only where the plasmon lies under 5 eV.", "At 633 nm, depending on the polarisation, it reflects 64% along a, 61% along b and 58% along c, a contrast of 6 points.", "The absorption of a small sphere of it in water has no strong, clear peak between 0.5 and 5 eV, but rises to 99 μm² per μm³ by 5 eV. The sphere's plasmon needs ε₁ near −3.5 and a small ε₂.", "From 2.48 eV to 3.44 eV, ε₁ is negative for one polarisation and positive for another, and that is the widest of several such stretches. But to count as hyperbolic it has to be larger in size than ε₂ in both, and no such range is 0.05 eV wide. Within that stretch it comes nearest at 2.68 eV, where ε is −4.0 + 10i along a, −2.2 + 12i along b and 3.7 + 10i along c."]}, "run_times": {"this_property": ["r²SCAN single point with independent-particle optics (6 atoms, 300 k-points, 150-point k-mesh for the optics, 151 bands, k·p interpolation between the k-points): 1.8 min on 4 vCPUs (AMD EPYC)."]}}